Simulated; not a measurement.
{"formula": "BaFe4InO7", "space_group": "P2_1", "property": "a calculation that gave no result", "of": {"calculation": "the spins' linear response", "settings": {"transition": "Curie", "functional": "r2SCAN"}}, "method": {"name": "the spins' linear response, for the crystal as relaxed in r²SCAN+U (U = 2.5 eV on Fe)", "program": "dft"}, "notes": ["The remaining notes are on the crystal's structure and ground state.", "In our tests on oxides, the gap in r²SCAN with a U missed measured ones by 0.5 eV on average, and was about as often too wide as too narrow.", "r²SCAN+U can choose the wrong magnetic order, or give one to a crystal that really has none.", "With a U, an order of the d orbitals can distort a crystal far more than it really does."], "caution": "The crystal's structure or ground state is in some doubt; see the notes after the results.", "structure": {"cell": {"a": 6.211, "b": 8.991, "c": 6.247, "beta": 90.75}, "sites": [["Ba", "2a", 0.2363, 0, 0.271], ["Fe", "2a", 0.0023, 0.8733, 0.758], ["Fe", "2a", 0.2441, 0.6266, 0.9932], ["Fe", "2a", 0.2646, 0.6269, 0.5052], ["Fe", "2a", 0.4774, 0.8704, 0.7836], ["In", "2a", 0.2495, 0.2472, 0.7424], ["O", "2a", 0.0285, 0.7572, 0.4761], ["O", "2a", 0.0565, 0.2245, 0.0253], ["O", "2a", 0.2264, 0.4961, 0.7418], ["O", "2a", 0.2456, 0.0065, 0.7157], ["O", "2a", 0.2622, 0.5044, 0.2616], ["O", "2a", 0.4615, 0.7773, 0.0614], ["O", "2a", 0.4673, 0.2286, 0.466]], "relaxed_in": "r²SCAN+U (U = 2.5 eV on Fe)", "starting_structure": "a calculated one from the Materials Cloud three-dimensional crystals database, as copied in the data set Massive Atomic Diversity"}, "ground_state": {"method": "r²SCAN+U", "program": "dft", "energy_above_hull_meV_per_atom": 41, "magnetic_order": "ferrimagnetic"}, "notes_on_the_results": {"notes": ["The calculation in r²SCAN gave no ordering temperature. The response leaves out the U with which the crystal was relaxed. In this calculation its electrons settled in a metallic state, which is probably not their lowest, so there are no values.", "The remaining notes are on the crystal's structure and ground state.", "The crystal's relaxation began in space group F-43m with 13 atoms in the primitive cell, and didn't keep that symmetry.", "The lowest calculated mixture of competing phases rests on the fitted energy of Fe, with which that metal's compounds are usually off by 0.1 eV for each of its atoms, and seldom by over 0.3. Alloys and other metal-rich compounds of Fe are left out in r²SCAN+U, and one of them might lower the mixture."]}, "run_times": {"this_calculation": ["r²SCAN single point (26 atoms, 54 k-points, spin-polarised, light settings): 55 s on 16 vCPUs (AMD EPYC)."]}}